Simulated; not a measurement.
{"material": "amorphous SiO₂/largely crystalline HfO₂ with an oxide layer of 75% Nd and 25% Sr", "family": "dipole layers between amorphous silica and largely crystalline hafnia", "design": {"dopant": "Nd", "codopant": "Sr", "share": 25}, "added_cations_1e14_per_cm2": {"Nd": 5.44, "Sr": 1.81}, "method": "Learned potentials made this structure. NEP89 quenched the two films, and PET-MAD relaxed them, and then, with every mass set to 25 u, melted the middle of the stack at 5000 K, held it at 3200 K for 4.5 ps, cooled it to 1400 K in 9 ps and then to 100 K, and relaxed it. r²SCAN in our DFT code at 500 eV (PAW, Γ point, dipole correction) then relaxed it for up to 12 steps, towards 0.12 eV/Å. Atoms tagged 0 stayed where the potentials put them, and those tagged 2 moved as one body. The undoped stacks' and crystalline oxides' values were calculated beforehand in our DFT code, with the same PAW files. A threshold shift is the vacuum step of a blank, which is the same stack with a layer of HfO₂, less this stack's. The learned potential is poor for open 4f shells, so it melted La in place of Nd, and only the DFT relaxation tells the two apart. There Nd is trivalent, with its 4f electrons held in the core, so their levels are left out of the gap.", "check_against_measurements": "This method missed its check: for six elements, differences between mean shifts were 0.32 V off, where 0.25 was allowed and predicting no change gives 0.44. That supports a large change's direction, and not its size. The other quantities are unchecked. No measured shift was compared for Nd. Measured with Sr alone, in other stacks: the most negative of five caps of unknown dose (Kirsch et al., Applied Physics Letters, 2008), whose shifts were 0.25 to 0.6 V in size (Sivasubramani et al., VLSI Symposium 2007).", "limits": "There is no silicon channel, gate metal or fixed charge, and the layer was put at the interface by hand. The potentials have no explicit long-range electrostatics. PET-MAD's energies favour large dipoles more than r²SCAN's do, so it probably exaggerates differences between layers. The slab's free faces can set its gap. The melt's height is fixed by an assumed volume for each oxide, which the added thickness mostly repeats.", "note": "This is one small glass. Its step scatters from glass to glass by 0.6 to 1.2 V, depending on the layer, so only the mean of many is a prediction. A state's shares are as our DFT code divides it among the atoms, and another division would give other shares.", "caution": "Some of these results are doubtful; see the notes after them.", "zero_of_the_shifts": "The blank only adds HfO₂ to HfO₂, which should shift nothing, yet its vacuum step lies 0.26 ± 0.05 V from that of the stack with no layer, for an unknown cause. So the zero of these shifts is unsure by about that much, and those from the blank were mostly more negative than the measured ones.", "threshold_shift_of_all_cells_V": {"mean": -0.916, "standard_error": 0.079, "cells": 127, "mean_from_the_stack_with_no_layer": -0.652}, "r2SCAN": {"vacuum_step_hafnia_less_silica_eV": -0.368, "slab_gap_eV": 4.163, "highest_filled_state_shares": {"O": 0.95, "Si": 0.0, "Hf": 0.05, "Nd": 0.0, "Sr": 0.0}, "lowest_empty_state_shares": {"O": 0.6, "Si": 0.11, "Hf": 0.06, "Nd": 0.12, "Sr": 0.11}, "threshold_shift_V": -1.635, "largest_force_left_eV_per_angstrom": 0.056, "dopants": {"Nd": {"effective_coordination_number": 5.48, "oxygen_bond_angstrom": 2.396, "share_of_its_oxygens_on_Si": 0.41, "share_of_its_oxygens_on_Hf": 0.55}, "Sr": {"effective_coordination_number": 5.38, "oxygen_bond_angstrom": 2.567, "share_of_its_oxygens_on_Si": 0.36, "share_of_its_oxygens_on_Hf": 0.64}}, "Si_O_Si_bridges": 44, "oxygens_on_one_Si": 8, "O_O_bonds": 0}, "structure_from_the_learned_potentials": {"cell_angstrom": [10.5, 10.5, 30.0], "elements": "O O Si O Si Si Si O O O O Si O O O O O O O Si O Si O Si O Si Si O O Si O Si O O O O O Si O O Si O Si Si O O Si O O O O Si Si O O O Si O Si O O O O O O O O Si O Si Si O Hf O O Hf O Hf O O Hf O Hf O O O O O Hf Hf O O Hf O O O O Hf O O Hf O O O O O O O Hf Hf O O O O Hf O Hf O Hf Hf O O Hf Hf Hf O O Hf O O Hf O Hf O O O O Hf O Hf O O O O O O O Nd O O Nd O Nd O O O Nd Sr O Sr Nd O Nd", "tags": "0111000110110110100101010110110110111100010001011111101100011000100111012211111112222121122112112121121111221221212222211222112122222111221121211111111111111111111", "positions_angstrom": [[1.367, 3.552, 9.227], [0.829, 4.877, 11.325], [6.814, 4.957, 9.742], [5.534, 4.048, 12.618], [2.68, 0.043, 7.432], [1.785, 3.06, 7.73], [7.221, 2.867, 6.115], [6.145, 0.121, 14.23], [8.96, 9.69, 11.203], [1.906, 1.447, 7.664], [6.853, 8.212, 11.262], [3.296, 7.98, 12.381], [5.672, 4.278, 8.819], [0.462, 9.028, 14.75], [4.682, 7.228, 12.631], [3.459, 10.0, 8.778], [3.383, 3.568, 14.115], [0.466, 3.497, 6.805], [2.461, 7.602, 8.757], [0.47, 1.778, 13.06], [6.526, 1.433, 5.714], [0.666, 6.25, 12.139], [8.234, 2.994, 7.468], [7.399, 9.63, 10.772], [9.153, 5.465, 6.738], [6.082, 6.958, 11.872], [9.761, 4.394, 14.022], [6.089, 9.77, 6.948], [6.405, 0.17, 11.484], [6.036, 0.942, 12.853], [8.081, 5.749, 9.056], [10.403, 8.978, 11.01], [0.845, 2.211, 11.53], [5.876, 3.805, 6.328], [1.667, 0.878, 13.836], [10.302, 7.365, 11.328], [5.912, 5.977, 10.625], [1.583, 3.514, 10.848], [10.291, 7.312, 8.051], [7.688, 7.738, 7.526], [4.943, 3.433, 7.639], [9.667, 0.955, 13.429], [8.811, 6.591, 7.858], [9.366, 3.856, 6.585], [3.839, 0.305, 6.284], [3.556, 8.591, 10.907], [5.399, 0.698, 6.68], [3.131, 3.499, 11.407], [5.331, 7.235, 15.235], [6.609, 5.087, 15.365], [2.118, 6.874, 12.46], [6.705, 6.559, 14.67], [7.118, 3.63, 12.376], [5.242, 8.067, 8.738], [7.425, 3.883, 10.804], [0.383, 3.213, 13.86], [3.756, 8.474, 9.309], [8.5, 3.417, 5.196], [6.584, 8.789, 8.116], [4.546, 1.626, 12.772], [10.448, 5.841, 13.57], [1.533, 9.385, 7.135], [3.312, 3.668, 7.429], [7.314, 9.8, 9.164], [7.152, 2.109, 12.891], [0.505, 9.265, 9.528], [5.182, 1.82, 7.871], [1.402, 9.731, 13.66], [8.417, 4.194, 13.177], [4.096, 3.228, 12.725], [1.046, 8.33, 8.314], [0.902, 9.597, 12.109], [8.556, 9.665, 23.27], [5.058, 0.6, 24.797], [3.354, 4.177, 19.003], [1.675, 0.341, 18.947], [1.553, 4.193, 21.0], [4.971, 5.598, 19.577], [8.541, 9.466, 21.189], [3.268, 9.391, 19.085], [10.366, 2.767, 20.511], [10.303, 5.532, 22.988], [1.551, 4.413, 23.274], [3.306, 0.277, 22.985], [3.304, 5.524, 22.979], [1.678, 5.912, 17.105], [10.306, 0.282, 22.977], [4.734, 6.355, 17.695], [1.557, 5.319, 19.087], [6.805, 7.0, 24.37], [1.553, 0.599, 24.798], [6.795, 6.695, 19.321], [5.168, 0.24, 19.206], [1.551, 3.041, 24.748], [5.003, 4.188, 21.112], [10.249, 4.174, 18.993], [5.05, 3.042, 24.752], [8.644, 5.581, 19.558], [3.303, 2.998, 22.792], [10.388, 9.628, 19.092], [6.925, 2.733, 20.555], [8.552, 5.852, 24.804], [6.889, 9.439, 19.149], [1.606, 1.622, 20.635], [5.061, 7.029, 20.995], [8.515, 6.038, 17.578], [10.304, 8.255, 22.791], [6.804, 8.254, 22.787], [6.869, 8.166, 20.747], [10.305, 7.002, 24.376], [5.055, 5.851, 24.793], [8.591, 6.998, 20.97], [10.306, 3.006, 22.79], [8.601, 4.137, 21.107], [3.306, 6.997, 24.367], [3.305, 8.25, 22.783], [10.306, 1.749, 24.372], [6.806, 0.281, 22.98], [6.806, 1.747, 24.375], [3.385, 2.797, 20.551], [8.649, 1.644, 20.394], [8.556, 0.599, 24.798], [1.555, 9.664, 23.269], [3.305, 1.747, 24.376], [10.18, 8.368, 20.669], [5.193, 1.686, 20.745], [8.554, 8.294, 24.743], [3.409, 8.266, 20.744], [5.054, 8.292, 24.741], [8.557, 3.041, 24.745], [5.054, 4.409, 23.273], [6.806, 5.528, 22.982], [8.555, 4.416, 23.275], [1.557, 9.153, 21.144], [6.793, 1.494, 18.68], [2.928, 6.647, 19.72], [1.557, 8.292, 24.742], [5.056, 9.663, 23.269], [5.072, 9.542, 21.043], [8.697, 0.399, 18.471], [1.557, 5.851, 24.799], [0.013, 1.593, 18.626], [6.8, 3.002, 22.794], [6.846, 4.203, 19.126], [3.498, 1.461, 18.933], [8.709, 1.448, 16.632], [5.159, 2.917, 16.373], [7.384, 3.47, 16.893], [0.086, 6.722, 19.488], [5.034, 9.981, 17.173], [8.506, 10.142, 14.909], [8.601, 9.366, 17.072], [4.175, 1.009, 15.733], [2.03, 0.416, 16.948], [7.948, 7.509, 15.162], [6.97, 6.378, 13.072], [6.68, 7.928, 17.298], [0.469, 2.334, 16.386], [2.938, 9.066, 13.573], [3.165, 8.201, 17.024], [10.07, 6.803, 16.243], [9.548, 4.466, 15.607], [4.212, 4.963, 15.862]]}, "structure_after_r2SCAN": {"cell_angstrom": [10.5, 10.5, 30.0], "elements": "O O Si O Si Si Si O O O O Si O O O O O O O Si O Si O Si O Si Si O O Si O Si O O O O O Si O O Si O Si Si O O Si O O O O Si Si O O O Si O Si O O O O O O O O Si O Si Si O Hf O O Hf O Hf O O Hf O Hf O O O O O Hf Hf O O Hf O O O O Hf O O Hf O O O O O O O Hf Hf O O O O Hf O Hf O Hf Hf O O Hf Hf Hf O O Hf O O Hf O Hf O O O O Hf O Hf O O O O O O O Nd O O Nd O Nd O O O Nd Sr O Sr Nd O Nd", "tags": "0111000110110110100101010110110110111100010001011111101100011000100111012211111112222121122112112121121111221221212222211222112122222111221121211111111111111111111", "positions_angstrom": [[1.367, 3.552, 9.227], [0.861, 4.897, 11.266], [6.802, 4.992, 9.751], [5.592, 4.234, 12.696], [2.68, 0.043, 7.432], [1.785, 3.06, 7.73], [7.221, 2.867, 6.115], [6.368, 0.195, 14.128], [8.934, 9.594, 11.203], [1.906, 1.447, 7.664], [6.575, 8.465, 11.318], [3.364, 7.98, 12.359], [5.672, 4.278, 8.819], [0.579, 9.132, 14.668], [4.682, 7.135, 12.66], [3.459, 10.0, 8.778], [3.534, 3.682, 14.288], [0.466, 3.497, 6.805], [2.461, 7.602, 8.757], [0.501, 1.806, 12.9], [6.526, 1.433, 5.714], [0.73, 6.284, 12.046], [8.234, 2.994, 7.468], [7.38, 9.733, 10.778], [9.153, 5.465, 6.738], [6.085, 7.048, 11.862], [9.903, 4.488, 13.955], [6.089, 9.77, 6.948], [6.586, 0.484, 11.394], [6.196, 1.11, 12.832], [8.081, 5.749, 9.056], [10.404, 8.968, 10.999], [0.942, 2.201, 11.391], [5.876, 3.805, 6.328], [1.7, 0.946, 13.692], [10.317, 7.349, 11.246], [5.956, 6.088, 10.585], [1.662, 3.549, 10.842], [10.291, 7.312, 8.051], [7.688, 7.738, 7.526], [4.943, 3.433, 7.639], [9.689, 0.985, 13.146], [8.811, 6.591, 7.858], [9.366, 3.856, 6.585], [3.839, 0.305, 6.284], [3.64, 8.601, 10.901], [5.399, 0.698, 6.68], [3.168, 3.598, 11.529], [5.71, 7.575, 15.115], [7.005, 5.417, 15.363], [2.166, 6.913, 12.356], [7.042, 6.833, 14.564], [7.179, 3.813, 12.438], [5.242, 8.067, 8.738], [7.411, 3.952, 10.837], [0.439, 3.26, 13.67], [3.756, 8.474, 9.309], [8.5, 3.417, 5.196], [6.584, 8.789, 8.116], [4.685, 1.779, 12.859], [10.596, 5.931, 13.517], [1.533, 9.385, 7.135], [3.312, 3.668, 7.429], [7.314, 9.8, 9.164], [7.243, 2.322, 13.015], [0.505, 9.265, 9.528], [5.182, 1.82, 7.871], [1.509, 9.807, 13.562], [8.527, 4.385, 13.151], [4.172, 3.372, 12.848], [1.046, 8.33, 8.314], [0.96, 9.571, 12.045], [9.241, 10.023, 22.988], [5.743, 0.958, 24.515], [4.023, 4.5, 18.626], [2.309, 0.607, 18.724], [2.242, 4.504, 20.682], [5.581, 5.97, 19.395], [9.224, 9.804, 20.894], [3.92, 9.671, 18.779], [11.019, 3.08, 20.232], [10.988, 5.89, 22.706], [2.236, 4.771, 22.992], [3.991, 0.635, 22.703], [3.989, 5.882, 22.697], [2.295, 6.211, 16.798], [10.991, 0.64, 22.695], [5.302, 6.751, 17.557], [2.191, 5.644, 18.822], [7.491, 7.358, 24.088], [2.239, 0.957, 24.516], [7.42, 6.957, 19.143], [5.826, 0.542, 18.955], [2.236, 3.399, 24.466], [5.658, 4.512, 20.829], [10.906, 4.487, 18.71], [5.736, 3.4, 24.47], [9.318, 5.91, 19.293], [3.988, 3.356, 22.51], [11.046, 9.912, 18.81], [7.592, 3.053, 20.305], [9.238, 6.21, 24.522], [7.53, 9.729, 18.905], [2.279, 1.944, 20.351], [5.715, 7.399, 20.785], [9.141, 6.517, 17.379], [10.989, 8.613, 22.509], [7.49, 8.612, 22.505], [7.541, 8.484, 20.495], [10.99, 7.36, 24.094], [5.74, 6.209, 24.511], [9.266, 7.335, 20.698], [10.991, 3.364, 22.508], [9.28, 4.472, 20.84], [3.991, 7.355, 24.084], [3.99, 8.608, 22.501], [10.991, 2.107, 24.09], [7.492, 0.639, 22.698], [7.491, 2.105, 24.093], [4.041, 3.12, 20.233], [9.308, 1.971, 20.172], [9.241, 0.957, 24.516], [2.24, 10.022, 22.987], [3.99, 2.105, 24.094], [10.854, 8.691, 20.403], [5.827, 2.029, 20.463], [9.239, 8.652, 24.461], [4.059, 8.606, 20.468], [5.739, 8.65, 24.459], [9.242, 3.399, 24.463], [5.739, 4.767, 22.991], [7.491, 5.886, 22.7], [9.24, 4.774, 22.993], [2.229, 9.551, 20.839], [7.456, 1.796, 18.458], [3.553, 6.897, 19.616], [2.242, 8.65, 24.46], [5.741, 10.021, 22.987], [5.723, 9.891, 20.772], [9.316, 0.632, 18.227], [2.242, 6.209, 24.517], [0.642, 1.873, 18.374], [7.485, 3.36, 22.512], [7.564, 4.488, 18.848], [4.145, 1.761, 18.613], [9.233, 1.658, 16.384], [5.717, 3.17, 16.25], [7.886, 3.631, 16.734], [0.769, 7.028, 19.264], [5.747, 10.28, 16.955], [8.716, 10.338, 14.836], [9.161, 9.582, 16.904], [4.668, 1.305, 15.707], [2.625, 0.651, 16.688], [8.33, 7.783, 14.937], [7.141, 6.544, 12.952], [7.289, 8.13, 17.147], [1.033, 2.595, 16.135], [3.02, 9.097, 13.516], [3.84, 8.523, 16.615], [10.607, 7.031, 15.889], [9.867, 4.594, 15.544], [4.67, 5.155, 15.976]]}, "notes_on_the_results": {"known_limit": "Where our DFT code holds a lanthanide's 4f shell in the core, it uses pslibrary's PAW files with an added f projector. That projector was set by agreement with VASP, so a repeat in VASP isn't wholly independent. "}, "run_times": ["melt and quench of 2 cells with the learned potential PET-MAD, 64 runs (163 atoms): 2,033 to 6,012 s each on 4 vCPUs (AMD EPYC, Intel Xeon).", "r²SCAN relaxation in our DFT code, 127 runs (163 atoms): 137 to 803 s each on 16 vCPUs (AMD EPYC, Intel Xeon).", "HSE06 single point in our DFT code, 4 runs (163 atoms): 498 to 912 s each on 16 vCPUs (AMD EPYC, Intel Xeon)."]}